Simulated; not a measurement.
{"formula": "LaSc5Zn4", "space_group": "P4/mmm", "property": "relaxed structure and formation energy", "method": {"name": "r²SCAN", "program": "dft", "known_error": "On alloys and other crystals with few anions or none in our tests, it missed measured formation enthalpies by 0.05 eV per atom and volumes by 1.5% on average. Its competing phases and elements may have used any of our builds. Put on one zero, their energies agreed within 0.13 meV per atom in nine of ten, but about one magnetic run in fifty ended in another state."}, "notes": ["A learned potential took the relaxation's first steps, and DFT finished it. No distortion of lower symmetry was looked for, except any that an order of spins or orbitals brings, so the crystal may be unstable against one.", "The hull is built from a list of measured and predicted phases of these elements, in the same method. Most of those were relaxed by a learned potential and then loosely by DFT, which in a few left the potential's cell as it was.", "In our tests the cohesive energies of 22 transition metals missed by 0.4 eV per atom on average, and a compound carries its elements' errors in proportion.", "The states at the Fermi level are averaged over about 0.1 eV.", "A label such as Sc1 counts that element's sites, in the structure's order.", "The formation energy is relative to double hcp La, hcp Sc (ferromagnetic in r²SCAN, unlike the real metal; the moments lower that metal by about 40 meV per Sc atom) and hcp Zn.", "Our list of phases has no other structure of this formula, so none was compared."], "structure": {"cell": {"a": 3.35, "c": 18.63}, "sites": [["La", "1a", 0, 0, 0], ["Sc", "1d", 0.5, 0.5, 0.5], ["Sc", "2h", 0.5, 0.5, 0.1457], ["Sc", "2h", 0.5, 0.5, 0.3223], ["Zn", "2g", 0, 0, 0.2327], ["Zn", "2g", 0, 0, 0.4105]], "relaxed_in": "r²SCAN", "before_relaxation": {"source": "a calculated one from the Alexandria database", "space_group": "P4/mmm", "cell": {"a": 3.376, "c": 18.46}, "sites": [["La", "1a", 0, 0, 0], ["Sc", "1d", 0.5, 0.5, 0.5], ["Sc", "2h", 0.5, 0.5, 0.1419], ["Sc", "2h", 0.5, 0.5, 0.3202], ["Zn", "2g", 0, 0, 0.2293], ["Zn", "2g", 0, 0, 0.4096]]}}, "values": {"formation_energy_eV_per_atom": -0.301, "energy_above_hull_meV_per_atom": 32, "cohesive_energy_eV_per_atom": 3.3, "band_gap_eV": 0.0, "states_at_fermi_level_per_eV_per_atom": 0.89, "unenhanced_sommerfeld_coefficient_mJ_per_K2_per_mol_of_atoms": 2.1, "density_g_per_cm3": 4.97, "volume_Å3_per_atom": 20.91, "magnetic_order": "none", "dimensions_of_bonding": 3, "is_polar": false, "nearest_neighbours_Å": {"Sc–Zn": 2.87, "La–La": 3.35}, "neighbours": {"La": "4 La at 3.35 Å and 8 Sc at 3.60 Å [cuboctahedron]", "Sc1": "8 Zn at 2.90 Å and 6 Sc (2 at 3.31 and 4 at 3.35 Å)", "Sc2": "4 Zn at 2.87 Å, 5 Sc (1 at 3.29 and 4 at 3.35 Å) and 4 La at 3.60 Å", "Sc3": "8 Zn (4 at 2.88 and 4 at 2.90 Å) and 6 Sc (1 at 3.29, 1 at 3.31 and 4 at 3.35 Å)", "Zn1": "8 Sc (4 at 2.87 and 4 at 2.90 Å) and 5 Zn (1 at 3.31 and 4 at 3.35 Å)", "Zn2": "8 Sc (4 at 2.88 and 4 at 2.90 Å) and 6 Zn (1 at 3.31, 1 at 3.33 and 4 at 3.35 Å)"}, "lowest_mixture_of_other_formulas": [{"formula": "ScZn", "space_group": "Pm-3m", "share_of_atoms": 0.6, "formation_energy_eV_per_atom": -0.407, "structure_is_from": "the Materials Project"}, {"formula": "Sc2Zn", "space_group": "Pnma", "share_of_atoms": 0.3, "formation_energy_eV_per_atom": -0.295, "structure_is_from": "OQMD"}, {"formula": "La", "share_of_atoms": 0.1}], "energy_above_that_mixture_meV_per_atom": 32}, "notes_on_the_results": {"notes": ["No lower state came from starting with parallel or opposed spins."]}, "run_times": {"relaxation_and_ground_state": ["The learned potential PET-MAD, first guess at the structure, which DFT may not use (10 atoms): 13 s on 4 vCPUs (AMD EPYC).", "r²SCAN single point, 15 runs (10 atoms): from 14 s (288 k-points, light settings) to 34 s (288 k-points, spin-polarised, light settings) on 4 vCPUs (AMD EPYC), summing to 6.4 min.", "r²SCAN single point, 3 runs (20 atoms, 144 k-points, spin-polarised, light settings): 10 to 14 s each on 16 vCPUs (AMD EPYC), summing to 36 s.", "r²SCAN relaxation (10 atoms, 196 k-points, 5 steps): 10 s on 16 vCPUs (AMD EPYC).", "r²SCAN single point with band energies (10 atoms, 288 k-points, bands at 126 k-points): 10 s on 16 vCPUs (AMD EPYC).", "Together these used 41 vCPU-minutes."]}}